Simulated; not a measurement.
{"formula": "Ag2Au9Sn", "space_group": "P4/mmm", "property": "Mössbauer parameters", "of": {"nucleus": "197Au"}, "method": {"name": "r²SCAN", "program": "dft", "known_error": "Those of linear gold(I) were 11 to 38% too small, and those of square-planar gold(III) up to 1.9 mm/s off, most of all where the measured one is near zero."}, "notes": ["Spin–orbit coupling is left out, which can move the gradients at and beside Au and Sn. In our tests it moved some heavy elements' by next to nothing, and Bi's in Bi₂Se₃ by over half."], "caution": "Some of these results are doubtful; see the notes after them.", "structure": {"cell": {"a": 4.168, "c": 12.398}, "sites": [["Ag", "2g", 0, 0, 0.3376], ["Au", "1c", 0.5, 0.5, 0], ["Au", "2e", 0, 0.5, 0.5], ["Au", "2h", 0.5, 0.5, 0.3376], ["Au", "4i", 0, 0.5, 0.1739], ["Sn", "1a", 0, 0, 0]], "relaxed_in": "r²SCAN", "starting_structure": "a calculated one from the Alexandria database"}, "values": {"sites": {"Au1": {"isomer_shift_mm_per_s": null, "quadrupole_splitting_mm_per_s": -0.88, "Vzz_1e21_V_per_m2": -8.28, "asymmetry": 0, "Vzz_axis": "along c"}, "Au2": {"isomer_shift_mm_per_s": null, "quadrupole_splitting_mm_per_s": -0.54, "Vzz_1e21_V_per_m2": -5.03, "asymmetry": 0.26, "Vzz_axis": "at right angles to c"}, "Au3": {"isomer_shift_mm_per_s": null, "quadrupole_splitting_mm_per_s": -0.32, "Vzz_1e21_V_per_m2": -3.0, "asymmetry": 0, "Vzz_axis": "along c"}, "Au4": {"isomer_shift_mm_per_s": null, "quadrupole_splitting_mm_per_s": -0.59, "Vzz_1e21_V_per_m2": -5.59, "asymmetry": 0.02, "Vzz_axis": "at right angles to c"}}}, "ground_state": {"method": "r²SCAN", "program": "dft", "energy_above_hull_meV_per_atom": 36, "magnetic_order": "none"}, "notes_on_the_results": {"notes": ["The parameters are for atoms at rest. Velocities are for the γ ray of 77.3 keV. The splitting has the sign of eQVzz, for the ground level's tabulated quadrupole moment Q of +547 mb (Stone, IAEA, INDC(NDS)-0833, 2021). A site's number counts its element's sites in the structure's order.", "At Au1 the isomer shift comes out as +0.24 mm/s.", "At Au1, a coarser mesh of k-points changes the quadrupole splitting by 0.06 mm/s.", "At Au2 the isomer shift comes out as −0.13 mm/s.", "At Au2, a coarser mesh of k-points changes the quadrupole splitting by 0.04 mm/s.", "At Au3 the isomer shift comes out as −0.29 mm/s.", "At Au3, a coarser mesh of k-points changes the quadrupole splitting by 0.02 mm/s.", "At Au4 the isomer shift comes out as −0.11 mm/s.", "At Au4, a coarser mesh of k-points changes the quadrupole splitting by 0.04 mm/s.", "By Löwdin's projections in the DFT code, Au1's d orbitals hold 9.73 electrons, and dxy + dx²−y² − (dxz + dyz)/2 − dz² is −0.05, with z along the axis of Vzz; Au2's d orbitals hold 9.79 electrons, and dxy + dx²−y² − (dxz + dyz)/2 − dz² is +0.01, with z along the axis of Vzz; Au4's d orbitals hold 9.76 electrons, and dxy + dx²−y² − (dxz + dyz)/2 − dz² is −0.01, with z along the axis of Vzz. These counts move charge from anions to cations, so they compare only between sites with like neighbours, and to about 0.03 electron. A positive imbalance makes Vzz more positive, but uneven p orbitals, which aren't counted, often outweigh it.", "The isomer shift is against a source in Pt, from the density at the nucleus by a straight line that is fitted to the measured shifts of 12 sites. It misses those by nearly a fifth of their range, so the shift isn't given as a value."]}, "run_times": {"this_property": ["r²SCAN single point with electric field gradients (12 atoms, 864 k-points): 91 s on 4 vCPUs (Intel Xeon).", "r²SCAN single point with electric field gradients on a coarser k-mesh as a check (12 atoms, 392 k-points): 58 s on 4 vCPUs (Intel Xeon).", "r²SCAN single point (12 atoms, 392 k-points): 48 s on 4 vCPUs (Intel Xeon).", "Together these used 13 vCPU-minutes."]}}